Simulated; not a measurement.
{"formula": "LaAgC", "space_group": "C2/m", "property": "relaxed structure and formation energy", "method": {"name": "r²SCAN", "program": "dft", "known_error": "On alloys and other crystals with few anions or none in our tests, it missed measured formation enthalpies by 0.05 eV per atom and volumes by 1.5% on average. Its competing phases and elements may have used any of our builds. Put on one zero, their energies agreed within 0.13 meV per atom in nine of ten, but about one magnetic run in fifty ended in another state."}, "notes": ["A learned potential took the relaxation's first steps, and DFT finished it. No distortion of lower symmetry was looked for, except any that an order of spins or orbitals brings, so the crystal may be unstable against one.", "The hull is built from a list of measured and predicted phases of these elements, in the same method. Most of those were relaxed by a learned potential and then loosely by DFT, which in a few left the potential's cell as it was.", "In our tests the cohesive energies of 22 transition metals missed by 0.4 eV per atom on average, and a compound carries its elements' errors in proportion.", "The states at the Fermi level are averaged over about 0.1 eV.", "The formation energy is relative to double hcp La, fcc Ag and graphite.", "Our list of phases has no other structure of this formula, so none was compared."], "values": {"formation_energy_eV_per_atom": -0.265, "energy_above_hull_meV_per_atom": 47, "cohesive_energy_eV_per_atom": 5.07, "band_gap_eV": 0.0, "states_at_fermi_level_per_eV_per_atom": 0.44, "unenhanced_sommerfeld_coefficient_mJ_per_K2_per_mol_of_atoms": 1.03, "density_g_per_cm3": 6.87, "volume_Å3_per_atom": 20.85, "magnetic_order": "none", "dimensions_of_bonding": 3, "is_polar": false, "nearest_neighbours_Å": {"C–C": 1.33, "La–C": 2.58, "Ag–Ag": 2.65}, "neighbours": {"La": "5 C (1 at 2.58, 2 at 2.73 and 2 at 2.96 Å), 5 Ag (1 at 3.23, 2 at 3.30 and 2 at 3.40 Å) and 3 La (1 at 3.68 and 2 at 3.83 Å)", "Ag": "3 Ag (1 at 2.65 and 2 at 2.66 Å), 1 C at 3.06 Å and 5 La (1 at 3.23, 2 at 3.30 and 2 at 3.40 Å)", "C": "1 C at 1.33 Å, 5 La (1 at 2.58, 2 at 2.73 and 2 at 2.96 Å) and 1 Ag at 3.06 Å"}, "lowest_mixture_of_other_formulas": [{"formula": "LaAg2", "space_group": "Imma", "share_of_atoms": 0.5, "formation_energy_eV_per_atom": -0.3, "structure_is_from": "the Materials Project"}, {"formula": "LaC2", "space_group": "C2/c", "share_of_atoms": 0.5, "formation_energy_eV_per_atom": -0.324, "structure_is_from": "Alexandria"}], "energy_above_that_mixture_meV_per_atom": 47}, "structure": {"cell": {"a": 8.359, "b": 4.143, "c": 7.449, "beta": 104.1}, "sites": [["La", "4i", 0.1066, 0, 0.3112], ["Ag", "4i", 0.3526, 0, 0.0367], ["C", "4i", 0.4197, 0, 0.4588]], "relaxed_in": "r²SCAN", "before_relaxation": {"source": "a calculated one from the Alexandria database", "space_group": "C2/m", "cell": {"a": 8.498, "b": 4.088, "c": 7.471, "beta": 103.63}, "sites": [["La", "4i", 0.1113, 0, 0.3139], ["Ag", "4i", 0.3564, 0, 0.0459], ["C", "4i", 0.4207, 0, 0.4578]]}}, "notes_on_the_results": {"notes": ["Through its 5 C, La shares a face with 1 La, edges with 6 La, and corners with 4 La (La–C–La 114°). That count leaves out Ag.", "The LaC₂ in the mixture lies 2 meV per atom below a measured form, which is in space group I4/mmm (COD 4124622).", "No lower state came from starting with parallel or opposed spins."]}, "run_times": {"relaxation_and_ground_state": ["The learned potential PET-MAD, first guess at the structure, which DFT may not use (6 atoms): 12 s on 4 vCPUs (AMD EPYC).", "r²SCAN single point, 10 runs (6 atoms): from 5 s (300 k-points, light settings) to 31 s (288 k-points, spin-polarised, light settings) on 4 vCPUs, summing to 2.3 min.", "r²SCAN single point, 4 runs (12 atoms, spin-polarised, light settings): from 13 s (160 k-points) to 40 s (150 k-points) on 16 vCPUs (Intel Xeon), summing to 82 s.", "r²SCAN relaxation (6 atoms, 324 k-points, 7 steps): 19 s on 16 vCPUs (Intel Xeon).", "r²SCAN single point with band energies (6 atoms, 384 k-points, bands at 432 k-points): 18 s on 16 vCPUs (Intel Xeon).", "Together these used 42 vCPU-minutes."]}}